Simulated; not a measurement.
{"formula": "Ni6As", "space_group": "P4/mmm", "property": "magnetocrystalline anisotropy and orbital moments", "method": {"name": "r²SCAN with spin–orbit coupling, in the projected form, by second variation, summed by tetrahedra, without the spins' canting", "program": "dft", "known_error": "On 20 ferromagnetic metals in our tests, given their measured structures and orders, it had the measured easy direction for 16 and the anisotropy constant within a factor of two for 10, but another order can reverse its sign. r²SCAN has no unique form for spins that can tilt. On 60 random magnets with small cells, in the DFT code but with smearing, older PAW data and coarser k-meshes, the spin–orbit part in its multicollinear form, which we trust less, differed from the projected form's by a median of 21%, and had the other sign for 6."}, "notes": ["The anisotropy is for 0 K, and includes the dipolar energy. We haven't tested the orbital moments against measurements.", "The remaining notes are on the crystal's structure and ground state.", "r²SCAN can give a metal moments that are too large, or that the real one lacks, and can choose the wrong order."], "structure": {"cell": {"a": 3.535, "c": 6.549}, "sites": [["Ni", "1a", 0, 0, 0], ["Ni", "1c", 0.5, 0.5, 0], ["Ni", "4i", 0, 0.5, 0.2624], ["As", "1b", 0, 0, 0.5]], "relaxed_in": "r²SCAN", "starting_structure": "a calculated one from the Alexandria database"}, "values": {"anisotropy_constant_MJ_per_m3": -0.2, "anisotropy_energy_meV_per_magnetic_atom": -0.052, "easy_plane_at_right_angles_to": "c", "direction_is_clear_of_the_k_point_error": true, "orbital_moments_μB": {"spins along c": {"Ni1": 0.043, "Ni2": 0.067, "Ni3": 0.032}, "spins along a": {"Ni1": 0.046, "Ni2": 0.083, "Ni3": 0.027}}}, "ground_state": {"method": "r²SCAN", "program": "dft", "energy_above_hull_meV_per_atom": 80, "magnetic_order": "antiferromagnetic"}, "notes_on_the_results": {"notes": ["In the calculated order, spins are parallel out to 5.59 Å, and opposed in all of the Ni1–Ni1 pairs at 6.55 Å and in all of the Ni2–Ni2 pairs at 6.55 Å. That leaves out the Ni atoms with smaller moments. An element's sites are numbered as they come in the structure. The real crystal's pattern can be another.", "Spin–orbit coupling is added to the collinear state by second variation. In r²SCAN the spin moments within atomic spheres are Ni1 ±0.56, Ni2 ±1.00, Ni3 ±0.44 μB. The magnetic atoms are taken to be those of Ni1 and Ni2.", "The spins lie in the plane at right angles to c. Along c they cost 0.052 meV per magnetic atom more, so K = −0.204 MJ/m³, to within about 0.024 from the k-points and how they are summed.", "In meV per magnetic atom, the energy along a less that along c is made of −0.0240 from spin–orbit coupling in second variation with smearing, −0.0048 from removing the smearing and −0.0234 from the dipolar fields between the atoms (without a sample's shape). Half the change in each element's spin–orbit energy is Ni −0.0034, As −0.0175. That splits what two elements cause together equally between them, and would add up to the first part if second order were exact.", "Orbital moments are means over a site's atoms, projected on orthogonalised (Löwdin) atomic orbitals, in second variation, and positive where parallel to the atom's spin.", "The dipolar part is summed over the spin density of the run without spin–orbit coupling. It leaves out each atom's field on itself, taking an atom to be all the points that lie nearest to it.", "In its projected form, r²SCAN sees the spin density only along the direction that is being tested, so a tilt of the spins away from that direction has no exchange field. Symmetry lets the spins cant when they lie along some of these directions. The projected form leaves out the energy of that canting, which can exceed the whole anisotropy, and reverse its sign.", "By the DFT code's own check, the state without spin–orbit coupling may be unstable. No lower one was sought, and it could have another anisotropy.", "The finest k-mesh has 2,904 points. The directions' energies are summed on it by tetrahedra, which have no smearing but converge more slowly with the k-mesh. The density, the spin and orbital moments and the elements' shares have a Gaussian smearing of 0.1 eV. The PAW data and the cutoff, of 528 eV, are the defaults of the DFT code."]}, "run_times": {"this_property": ["r²SCAN single point (14 atoms, 363 k-points, spin-polarised): 13 s on 8 vCPUs (Intel Xeon).", "NumPy and SciPy, dipolar sum over the spin density: 3 s on 8 vCPUs (Intel Xeon).", "r²SCAN single point with force-theorem magnetic anisotropy, continued from the converged state (14 atoms, 363 k-points, 2,904-point k-mesh for the non-self-consistent bands, spin-polarised): 4.2 min on 8 vCPUs (Intel Xeon).", "Together these used 35 vCPU-minutes."]}}